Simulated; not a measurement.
{"formula": "C5H5N5O", "space_group": "P2_1/c", "property": "refractive index and optical absorption", "method": {"name": "r²SCAN+rVV10 by independent particles, moved to HSE06's gap, without excitons, local fields, phonons or spin–orbit coupling", "program": "dft", "known_error": "In our tests on three crystals of molecules or rare-gas atoms the refractive index was 6 to 9% too high, partly because their relaxed cells are denser than the measured ones."}, "notes": ["Local fields, which are strong in a molecule or a molecular ion, would lower the index most along its bonds, and can halve the birefringence, though they hardly changed a carbonate's.", "The onsets rest on HSE06's gap, which is too narrow in such crystals, and leave out excitons, which lower a real edge and so take back much of that error, or reverse it. In our two tests, that gap lay 0.3 and 0.4 eV above the measured edge of absorption.", "Coordinates of k are in the reciprocal axes of the conventional cell.", "The remaining notes are on the crystal's structure and ground state.", "In a crystal of molecules, the gap in r²SCAN+rVV10 was typically 35 to 45% narrower than by G₀W₀ in our tests."], "structure": {"cell": {"a": 3.489, "b": 9.656, "c": 16.269, "beta": 97.06}, "sites": [["C", "4e", 0.0621, 0.1658, 0.2521], ["C", "4e", 0.2101, 0.2168, 0.6406], ["C", "4e", 0.251, 0.0316, 0.1361], ["C", "4e", 0.2881, 0.1618, 0.0993], ["C", "4e", 0.3604, 0.1585, 0.5223], ["H", "4e", 0.07, 0.5501, 0.7423], ["H", "4e", 0.1175, 0.5668, 0.1466], ["H", "4e", 0.1389, 0.7488, 0.1483], ["H", "4e", 0.4201, 0.0996, 0.4688], ["H", "4e", 0.4717, 0.1425, 0.9769], ["O", "4e", 0.3087, 0.5849, 0.6065], ["N", "4e", 0.0458, 0.6587, 0.172], ["N", "4e", 0.1, 0.2115, 0.7171], ["N", "4e", 0.1343, 0.0431, 0.2142], ["N", "4e", 0.2578, 0.1046, 0.5917], ["N", "4e", 0.3826, 0.2027, 0.0234]], "relaxed_in": "r²SCAN+rVV10", "starting_structure": "a measured one from the Crystallography Open Database"}, "values": {"refractive_index_at_long_wavelengths": 1.87, "electronic_permittivity": 3.51, "refractive_index_at_589_nm": 1.93, "refractive_index_at_589_nm_by_polarisation": {"at 24° from a": 1.52, "at 17° from c": 2.09, "along b": 2.13}, "birefringence_at_long_wavelengths": 0.531, "birefringence_at_589_nm": 0.608, "abbe_number": 19, "onset_of_direct_absorption_at_1_per_μm_eV": 3.92, "onset_above_band_gap_eV": 0.0, "onset_of_direct_absorption_at_10_per_μm_eV": 4.1, "direct_absorption_at_589_nm_per_μm": 0, "efficiency_of_an_ideal_solar_cell_0.5_μm_thick_by_direct_absorption_percent": 0.1}, "ground_state": {"method": "r²SCAN+rVV10", "program": "dft", "energy_above_hull_meV_per_atom": 75, "magnetic_order": "none"}, "notes_on_the_results": {"notes": ["Every transition is moved up by 0.78 eV, which makes the least direct gap 3.92 eV, as in HSE06. That is also its band gap.", "The transition across r²SCAN+rVV10's least direct gap, at the zone-boundary point k = (0.5, 0, 0), is weak: its Kane energy 2|p|²/m is 0.74 eV, as a mean over polarisations. The first transition at that point whose mean Kane energy is 1 eV or more lies 1.26 eV higher.", "Some polarisation reaches 1 per μm at 3.92 eV, and at 4.36 eV all of them do, a spread of 0.44 eV. The first polarisation lies along b and the last at 17° from a, 90° apart.", "Up to 11 eV, the mean ε₂, smoothed by 0.1 eV, has 5 peaks, of which the lowest in energy and the most prominent are 3.9 at 4.5 eV, 5.5 at 5.7 eV, 3.0 at 7.3 eV and 1.9 at 9.1 eV."]}, "run_times": {"this_property": ["HSE06 single point with band energies (64 atoms, 10 k-points, bands at 6 k-points): 36 s on 16 vCPUs (Intel Xeon).", "r²SCAN+rVV10 single point with independent-particle optics (64 atoms, 32 k-points, 253 bands, k·p interpolation between the k-points): 51 s on 16 vCPUs (Intel Xeon).", "r²SCAN+rVV10 single point with independent-particle optics (64 atoms, 32 k-points, 1 k-point for the optics, 86 empty bands): 36 s on 16 vCPUs (Intel Xeon).", "Together these used 33 vCPU-minutes."]}}